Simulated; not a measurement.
{"formula": "CsSb(PO4)2", "space_group": "P-3", "property": "point defect", "of": {"defect": "F on O's site", "site": ["O", "2d", "1/3", "2/3", 0.1528]}, "method": {"name": "r²SCAN supercell at one k-point, searched from several starting structures in PBEsol, corrected for its size, and set against HSE06's band edges", "program": "VASP 6.6.1, with our DFT code for the band edges and the permittivity, and pydefect 0.10.1 for the correction"}, "notes": ["Charges from +1 to −1 were calculated, in a supercell of 48 atoms whose images lie 9.7 Å apart. There, at one mean-value k-point, away from Γ, VASP relaxed twelve defect structures with PBEsol, and then, with r²SCAN, the best at each charge that the defect held. A relaxation stops, often at its first step in the second functional, once it is predicted to gain under 4 meV more in the first or 8 meV in the second, and that gain is counted. One that runs out of steps may have up to 50 meV left. The size correction (after Kumagai and Oba) uses a static permittivity of 6.0 to 6.7 by axis. Of two sites it is on the one that is lowest at a charge of +1, by 1.02 eV in PBEsol. Its other charges were started only there, and on another site its levels may differ.", "The remaining notes are on the crystal's structure and ground state.", "The gap in r²SCAN is typically 20 to 30% too narrow, by our tests."], "caution": "Some of these results are doubtful; see the notes after them.", "structure": {"cell": {"a": 4.851, "c": 9.269}, "sites": [["Cs", "1a", 0, 0, 0], ["Sb", "1b", 0, 0, 0.5], ["P", "2d", "1/3", "2/3", 0.3123], ["O", "2d", "1/3", "2/3", 0.1528], ["O", "6g", 0.0551, 0.3498, 0.3745]], "relaxed_in": "r²SCAN", "starting_structure": "a measured one from the Crystallography Open Database"}, "values": {"host_band_gap_eV": 5.24, "stable_charges": null, "transition_levels": [{"charges": "+1/0", "above_valence_band_eV": null, "below_conduction_band_eV": null}, {"charges": "0/-1", "above_valence_band_eV": null, "below_conduction_band_eV": null}], "formation_energy_with_fermi_level_at_valence_band_top_eV": {"+1": -2.47, "0": null, "-1": 4.08}, "formation_energy_with_fermi_level_in_mid_gap_eV": null, "growth_for_these_energies": {"favours_the_defect": "most", "chemical_potentials_from_elements_at_0_K_eV": {"F": -2.92, "O": -1.83}, "in_equilibrium_with": ["solid SbPO₄ from the Materials Project", "solid CsPO₂F₂ from the Materials Project"]}, "unpaired_electrons": {"+1": 0, "0": 1, "-1": 0}}, "ground_state": {"method": "r²SCAN", "program": "our DFT code", "energy_above_hull_meV_per_atom": 0, "magnetic_order": "none"}, "notes_on_the_results": {"notes": ["Aligned by the mean electrostatic potential, HSE06's valence-band top lies 0.84 eV below r²SCAN's, and its conduction-band bottom 0.40 eV above r²SCAN's, whose gap is 4.00 eV with the supercell's settings. These values leave out spin–orbit coupling, which hardly changes the ground state's gap. Unless it is said below, a deep level stays put while those edges move, so its depth changes by that edge's shift.", "At a charge of +1, it has 1 P at 1.56 Å, where O had 1 P at 1.48 Å. At a charge of −1, it has 1 P at 1.58 Å, where O had 1 P at 1.48 Å, and lies 1.3 Å off the site, and one O atom has moved 1.4 Å towards the defect's site. At a charge of 0 the defect has the localised electron. 34% of its orbital is on one Sb, with 45% in all on five O nearby. The Sb's 6 bonds to O, of 1.95 to 2.02 Å, lengthen by between 0.08 and 0.24 Å.", "The following capture's numbers are only for information, and aren't settled, since the energy of one of its two charges isn't. At a charge of 0 the defect can capture a hole from the valence-band top, which frees 3.19 eV. The atoms then move, by 4.7 amu^½ Å in mass-weighted distance, and give 1.65 eV to phonons, so the emission peaks at 1.55 eV. Of that relaxation, 0.44 eV is the correction for the cell's size, mostly for the ions' polarisation beyond it. The motion and its forces are only those within the cell. By the forces that set off that motion, the phonons' mean energy is 72 meV, and so the Huang–Rhys factor is 23. That makes the band 0.81 eV wide at half its height in the cold, and 0.86 eV at 300 K. The two states' parabolas cross 0.36 eV up, which is the classical barrier to capture without light. Any error in HSE06's gap passes into these energies.", "At a charge of 0 the electron is loosely trapped. In our tests such ones came out up to 1.1 eV deeper than in HSE06, so that charge's energy and levels aren't settled. That charge may be the lowest in mid-gap, so the energy there isn't settled.", "These numbers aren't settled, and are only for information. The charges that came out stable are +1, 0 and −1. With the Fermi level at the valence-band top, the formation energy came out at 0.73 eV at a charge of 0. A localised carrier's energy is from an orbital of the distorted cell without it, and moves with its band edge from r²SCAN to HSE06. Counted from the valence-band top, the runs put the level (+1/0) at 3.19 eV and the level (0/−1) at 3.36 eV. In mid-gap the formation energy came out at 0.15 eV.", "F₂ and O₂ are taken as no richer than at 1000 K and 1 bar, and all else is at 0 K. With the Fermi level less than 2.47 eV above the valence-band top, or less than 1.15 eV below the conduction-band bottom, its energy is below zero, so it would form until it had pushed the Fermi level back.", "Only the nearest neighbours are listed, so longer bonds may be left out. HSE06 often makes so wide a gap too narrow, by a few tenths of an eV or, in the widest, by over 2 eV, so levels may lie further from one edge or both than is given, and one just inside the true gap may be missed. The edges' error also passes into the formation energies of charged states, and of those with a shallow or localised carrier."], "on_the_method": {"known_error": "Twenty donors' levels were 0.15 eV from measured ones on average, but the seven deeper than 0.1 eV were 0.4 off and the worst 1.4; formation energies were 0.5 eV off for Schottky and Frenkel pairs, nearly all in halides, and a like calculation of neutral oxygen vacancies was 0.8 eV off."}}, "run_times": {"this_property": ["Our DFT code, r²SCAN single point (12 atoms, 75 k-points): 6 s on 4 vCPUs (AMD EPYC).", "Our DFT code, HSE06 single point with band energies (12 atoms, 32 k-points, bands at 1 k-point): 22 s on 16 vCPUs (AMD EPYC).", "Our DFT code, r²SCAN single point with band energies (12 atoms, 144 k-points, bands at 4 k-points): 9 s on 4 vCPUs (AMD EPYC).", "Our DFT code, r²SCAN DFPT Γ-point phonons, permittivity and Born charges with their ground state (12 atoms, 75 k-points, further k-points of its own for the field's response): 21 s on 16 vCPUs (AMD EPYC).", "pydefect, finite-size charge corrections, 16 runs: 2 to 3 s each on 4 vCPUs (AMD EPYC), summing to 38 s.", "Its runs, timed or not, include those on the perfect crystal, and any on an element, but not those behind its hull of competing phases."]}}